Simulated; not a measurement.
{"formula": "Sn", "space_group": "I4_1/amd", "property": "Mössbauer parameters", "of": {"nucleus": "119Sn"}, "method": {"name": "r²SCAN", "program": "dft", "known_error": "In our tests its isomer shifts missed 27 measured ones by 0.12 mm/s on average, and its splittings were typically a quarter off, and too large for tin(II)."}, "notes": ["The parameters are for atoms at rest. Velocities are for the γ ray of 23.87 keV. The splitting has the sign of eQVzz, for the excited level's tabulated quadrupole moment Q of −132 mb (Stone, IAEA, INDC(NDS)-0833, 2021).", "The isomer shift is against CaSnO₃ or SnO₂, from the density at the nucleus by a straight line that is fitted to the measured shifts of 27 sites. How well it ranks similar crystals hasn't been tested.", "Spin–orbit coupling is left out, which can move the gradients at and beside Sn. In our tests it moved some heavy elements' by next to nothing, and Bi's in Bi₂Se₃ by over half.", "The remaining notes are on the crystal's structure and ground state.", "A crystal with this formula and space group has been made, but this one began from another, predicted structure, and needn't have the same arrangement of atoms.", "r²SCAN puts grey tin, the reference for Sn, about 0.1 eV per atom too far below white tin, the metal (against the real difference in Mehl et al., arXiv:2010.07168). So a metal's formation energy can be about 0.1 eV too high for each Sn atom, as our fit to measured intermetallics also finds, with a wide scatter. That changes its energy above the hull only where elemental Sn is a competing phase."], "caution": "The crystal's structure or ground state is in some doubt; see the notes after the results.", "values": {"sites": {"Sn": {"isomer_shift_mm_per_s": 2.66, "quadrupole_splitting_mm_per_s": -0.86, "Vzz_1e21_V_per_m2": 10.4, "asymmetry": 0.1, "Vzz_axis": "at 70° to its shortest bond (to Sn)"}}}, "structure": {"origin_choice": 2, "cell": {"a": 8.507, "c": 3.135}, "sites": [["Sn", "8c", 0, 0, 0]], "relaxed_in": "r²SCAN", "starting_structure": "a calculated one from the Open Quantum Materials Database"}, "ground_state": {"method": "r²SCAN", "program": "dft", "energy_above_hull_meV_per_atom": 227, "magnetic_order": "none"}, "notes_on_the_results": {"notes": ["By Löwdin's projections, Sn's valence shell holds 1.60 s and 2.38 p electrons, of which the p orbital along the axis of Vzz holds 0.71 electrons, and the two across it 0.83 each on average. These counts move charge from anions to cations, so they compare only between sites with like neighbours, and to about 0.03 electron. In our tests an imbalance of under 0.2 electron followed the gradient poorly. In a few test crystals an s electron was worth about +3.6 mm/s of shift, and a p electron −0.4.", "The remaining notes are on the crystal's structure and ground state.", "Another structure of this formula, a measured one (COD 9008568) in space group Fd-3m, lies 227 meV per atom below the crystal."]}, "run_times": {"this_property": ["r²SCAN single point with electric field gradients (4 atoms, 10,125 k-points): 15 s on 16 vCPUs (Intel Xeon).", "r²SCAN single point with electric field gradients (4 atoms, 3,993 k-points): 42 s on 4 vCPUs (Intel Xeon).", "r²SCAN single point (4 atoms, 2,187 k-points): 23 s on 4 vCPUs (Intel Xeon).", "Together these used 8.3 vCPU-minutes."]}}